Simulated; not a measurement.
{"formula": "KYB12", "space_group": "Fm-3m", "property": "relaxed structure and formation energy", "method": {"name": "r²SCAN", "program": "dft", "known_error": "On alloys and other crystals with few anions or none in our tests, it missed measured formation enthalpies by 0.05 eV per atom and volumes by 1.5% on average. Its competing phases and elements may have used any of our builds. Put on one zero, their energies agreed within 0.13 meV per atom in nine of ten, but about one magnetic run in fifty ended in another state."}, "notes": ["A learned potential took the relaxation's first steps, and DFT finished it. No distortion of lower symmetry was looked for, except any that an order of spins or orbitals brings, so the crystal may be unstable against one.", "The hull is built from a list of measured and predicted phases of these elements, in the same method. Most of those were relaxed by a learned potential and then loosely by DFT, which in a few left the potential's cell as it was.", "In our tests the cohesive energies of 22 transition metals missed by 0.4 eV per atom on average, and a compound carries its elements' errors in proportion.", "Our list of phases has no other structure of this formula, so none was compared."], "caution": "Some of these results are doubtful; see the notes after them.", "structure": {"cell": {"a": 8.295}, "sites": [["K", "4a", 0, 0, 0], ["Y", "4b", 0.5, 0.5, 0.5], ["B", "48g", 0.1011, 0.25, 0.25]], "relaxed_in": "r²SCAN", "before_relaxation": {"source": "a calculated one from the Alexandria database", "space_group": "Fm-3m", "cell": {"a": 8.32}, "sites": [["K", "4a", 0, 0, 0], ["Y", "4b", 0.5, 0.5, 0.5], ["B", "48g", 0.1008, 0.25, 0.25]]}}, "values": {"formation_energy_eV_per_atom": -0.357, "energy_above_hull_meV_per_atom": 0, "cohesive_energy_eV_per_atom": 6.02, "band_gap_eV": 0.0, "states_at_fermi_level_per_eV_per_atom": 0.05, "unenhanced_sommerfeld_coefficient_mJ_per_K2_per_mol_of_atoms": 0.11, "density_g_per_cm3": 3.0, "volume_Å3_per_atom": 10.19, "magnetic_order": "none", "dimensions_of_bonding": 3, "is_polar": false, "nearest_neighbours_Å": {"B–B": 1.68, "K–B": 3.05, "Y–B": 3.05}, "neighbours": {"K": "24 B at 3.05 Å", "Y": "24 B at 3.05 Å", "B": "5 B (1 at 1.68 and 4 at 1.75 Å), 2 K at 3.05 Å and 2 Y at 3.05 Å"}, "lowest_mixture_of_other_formulas": [{"formula": "KB6", "space_group": "Pm-3m", "share_of_atoms": 0.5, "formation_energy_eV_per_atom": -0.081, "structure_is_from": "the Materials Project"}, {"formula": "YB4", "space_group": "P4/mbm", "share_of_atoms": 0.268, "formation_energy_eV_per_atom": -0.66, "structure_is_from": "the Materials Project"}, {"formula": "YB12", "space_group": "Fm-3m", "share_of_atoms": 0.232, "formation_energy_eV_per_atom": -0.265, "structure_is_from": "the Materials Project"}], "energy_above_that_mixture_meV_per_atom": -78}, "notes_on_the_results": {"notes": ["The states at the Fermi level are averaged over about 0.1 eV. Its bands overlap so little that this average may be what gives it most of them, so they and the Sommerfeld coefficient are only rough.", "The formation energy is relative to bcc K, hcp Y (ferromagnetic in r²SCAN, unlike the real metal; the moments lower that metal by about 40 meV per Y atom) and α-rhombohedral B.", "The relaxed crystal is itself among the listed phases, one from Alexandria.", "No moments survive from a start with parallel spins.", "It has no gap, as the valence and conduction bands overlap, by at least 0.13 eV.", "Its bands, in r²SCAN, touch or overlap only slightly, and that functional can close a real gap."]}, "run_times": {"relaxation_and_ground_state": ["The learned potential PET-MAD, first guess at the structure, which DFT may not use (14 atoms): 17 s on 4 vCPUs (AMD EPYC).", "r²SCAN single point, 5 runs (14 atoms): from 3 s (4×4×4 k-mesh, spin-polarised) to 4 s (9×9×9 k-mesh) on 4 vCPUs (AMD EPYC), summing to 16 s.", "r²SCAN relaxation (14 atoms, 5×5×5 k-mesh, 6 steps): 4 s on 4 vCPUs (AMD EPYC).", "r²SCAN relaxation (14 atoms, 9×9×9 k-mesh, 4 steps): 7 s on 16 vCPUs (Intel Xeon).", "r²SCAN single point with band energies, 3 runs (14 atoms, 7×7×7 k-mesh): from 4 s (bands at 17 k-points) to 5 s (bands at 68 k-points) on 4 vCPUs (AMD EPYC), summing to 13 s.", "r²SCAN single point with band energies (14 atoms, 7×7×7 k-mesh, bands at 184 k-points): 5 s on 16 vCPUs (Intel Xeon).", "Together these used 6.5 vCPU-minutes."]}}